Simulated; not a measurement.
{"formula": "TaNiRuIr", "space_group": "Pmmm", "property": "vacancy", "of": {"defect": "Ru vacancy", "charge": 0}, "method": {"name": "r²SCAN supercell, relaxed in a fixed cell", "program": "dft", "known_error": "In 25 pure metals the vacancy's energy was 0.3 eV from the measured one on average and up to 1.1 eV off; no alloy or metallic compound was checked, and of magnetic compounds only two oxides, whose O vacancies were 0.3 and 0.9 eV too high."}, "notes": ["It is in a supercell of 64 atoms that repeats every 10.6 Å.", "The values leave out spin–orbit coupling."], "caution": "Some of these results are doubtful; see the notes after them.", "values": {"formation_energy_with_its_atom_put_in_its_element_eV": 1.97, "the_same_with_no_atom_moved_eV": 2.17, "element_as": "hcp Ru (space group P6_3/mmc)", "change_of_net_moment_muB": 0.0}, "structure": {"cell": {"a": 3.69, "b": 3.831, "c": 3.916}, "sites": [["Ta", "1a", 0, 0, 0], ["Ni", "1g", 0, 0.5, 0.5], ["Ru", "1f", 0.5, 0.5, 0], ["Ir", "1d", 0.5, 0, 0.5]], "relaxed_in": "r²SCAN", "starting_structure": "a calculated one from the Alexandria database"}, "ground_state": {"method": "r²SCAN", "program": "dft", "energy_above_hull_meV_per_atom": 7, "magnetic_order": "none"}, "notes_on_the_results": {"notes": ["Relaxing moves the nearest atoms: 4 Ta by 0.09 Å inwards; 4 Ni by 0.03 Å outwards; 4 Ir by 0.01 Å inwards.", "A learned potential (PET-OMat) gave DFT its first guess, and found no other low minimum by pushing the atoms around this vacancy.", "The crystal lies above a mixture that has elemental Ru, so Ru's chemical potential in it may be above the element's, which would raise the energy by as much."]}, "run_times": {"this_property": ["The learned potential PET-OMat, relaxations of a supercell with a vacancy (63 atoms, 1 defect position): 20 s on 16 vCPUs (Intel Xeon).", "r²SCAN relaxation in a fixed cell, 2 runs (16 k-points, 4 steps): 22 s (63 atoms) and 26 s (64 atoms) on 16 vCPUs (AMD EPYC).", "r²SCAN single point, 4 runs (63 atoms): from 15 s (16 k-points) to 78 s (192 k-points) on 16 vCPUs, summing to 2.8 min.", "r²SCAN single point, 2 runs (4 atoms): 4 s (256 k-points) and 14 s (3,072 k-points) on 4 vCPUs (AMD EPYC).", "Together these used 63 vCPU-minutes.", "Its runs, timed or not, include those on the perfect crystal, but not any shared ones behind its element's energy."]}}